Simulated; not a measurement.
{"formula": "B4C", "space_group": "R-3m", "property": "spin–orbit splittings at the band edges", "method": {"name": "r²SCAN with spin–orbit coupling", "program": "dft", "known_error": "In our tests on 11 semiconductors with no atom heavier than tellurium, r²SCAN's split-off energies were typically 5% under the measured ones (in Carrier and Wei, arXiv:cond-mat/0403409), while its gaps are usually too narrow, and its spin splittings have had only one test against measurement (Sakano et al., arXiv:1205.3005)."}, "notes": ["The bands, and so the gap, were made self-consistent with spin–orbit coupling, with no atom moved.", "The crystal has an inversion, which with time reversal keeps every level twofold, so no band's spins are split.", "Coordinates of k are in the reciprocal axes of the conventional cell.", "The remaining notes are on the crystal's structure and ground state.", "A real form can lie above another if it is made at high pressure or temperature. DFT can also misrank two forms, as r²SCAN puts rutile above anatase, and hcp Co above bcc.", "The gap in r²SCAN is typically 20 to 30% too narrow, by our tests."], "values": {"r²SCAN_gap_without_the_coupling_eV": 1.79, "r²SCAN_gap_with_the_coupling_eV": 1.79, "valence_top_at": "near k = (0.32, 0, 0.27)", "conduction_bottom_at": "near k = (0.54, 0, 0.23)", "valence_spin_splitting_meV": 0, "valence_spin_splitting_coefficient_α_eV_Å": 0, "conduction_spin_splitting_meV": 0, "conduction_spin_splitting_coefficient_α_eV_Å": 0}, "measured": ["Measured: band gap 2.09 eV (optical measurements).", "Measured: band gap 2.09 eV (boron carbide, exact stoichiometry not stated; later revised value)."], "structure": {"cell": {"a": 5.632, "c": 12.076}, "sites": [["B", "18h", 0.1079, 0.8921, 0.3861], ["B", "18h", 0.166, 0.834, 0.1404], ["C", "3a", 0, 0, 0], ["C", "6c", 0, 0, 0.1098]], "relaxed_in": "r²SCAN", "starting_structure": "a calculated one from the Alexandria database"}, "ground_state": {"method": "r²SCAN", "program": "dft", "energy_above_hull_meV_per_atom": 78, "magnetic_order": "none"}, "notes_on_the_results": {"notes": ["Without the coupling, neither edge is a threefold level that lies clear of the other bands, so no split-off energy is given.", "The remaining notes are on the crystal's structure and ground state.", "The crystal lies 78 meV per atom above another structure of this formula, one from the Materials Project in space group Cm."]}, "run_times": {"this_property": ["r²SCAN+SOC single point with band energies (15 atoms, 80 k-points, with a search for the band edges over many further k-points): 5 s on 16 vCPUs (AMD EPYC)."]}}